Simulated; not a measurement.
{"formula": "Ni2TiIn", "space_group": "Fm-3m", "property": "orbital make-up of the electronic states", "method": {"name": "r²SCAN, with Löwdin's projections of the states", "program": "our DFT code", "known_error": "In our tests on 61 crystals, our DFT code and VASP agreed within 0.05 eV on a centre and 1 point on a share nine times in ten, but another choice of orbitals often changes a share by 10 to 60% of itself, and typically moves a centre by 0.1 eV, or by 0.3 for an early metal's d and 0.7 for a metal's p."}, "notes": ["Our DFT code projects the states on free atoms' orbitals, made orthogonal by Löwdin's method, and our own script averages over energy, so counts and shares are approximate.", "A shell's centre is the mean energy of the middle 80% of its filled states, over all its element's atoms, and its marks are the means around their 10% and 90% points. Its count includes its share of the bonds, so a formally empty shell has one too.", "Energies are from the Fermi level, and states are counted down to −12 eV, or −17 for Ti 3d, In 5s and In 5p. A shell may have gaps between its marks, so its centre is a mean and needn't be a level. Weight in a distant band can pull a mark far out, and the centre too.", "Densities of states are of both spins, and are converged to about 5%, except beside narrow peaks and in dips. Those at the Fermi level are averaged over about 0.1 eV, so beside a steep edge they take in its tail.", "The rest of the states lies in shells that aren't named, such as most elements' outer s, or in no orbital, as between the atoms. Most metals' empty p shells aren't projected on, so their neighbours' counts and shares take in part of that weight.", "These states are calculated without spin–orbit coupling, which would split In 5p."], "caution": "The crystal's structure or ground state is in some doubt; see the notes after the results.", "values": {"filled_shells": {"Ni 3d": {"electrons_per_atom": 8.9, "centre_eV": -2.09, "lower_mark_eV": -3.2, "upper_mark_eV": -0.9}, "Ti 3d": {"electrons_per_atom": 2.9, "centre_eV": -2.26, "lower_mark_eV": -4.7, "upper_mark_eV": -0.3}, "In 5s": {"electrons_per_atom": 1.2, "centre_eV": -6.97, "lower_mark_eV": -8.7, "upper_mark_eV": -3.5}, "In 5p": {"electrons_per_atom": 2.8, "centre_eV": -3.46, "lower_mark_eV": -6.0, "upper_mark_eV": -0.9}}, "states_at_the_fermi_level_per_eV_per_atom": 0.87, "mean_states_per_eV_per_atom_in_ranges_from_the_fermi_level": {"−1.5 to 0 eV": 0.74, "−0.3 to 0 eV": 0.74, "0 to 0.3 eV": 0.82, "0 to 1.5 eV": 0.91}, "shares_at_the_fermi_level_percent": {"Ni 3d": 46, "Ti 3d": 38, "In 5p": 10, "In 5s": 1, "the rest": 6}, "states_at_the_fermi_level_per_eV_per_atom_of_its_element": {"Ni 3d": 0.8, "Ti 3d": 1.31, "In 5s": 0.024, "In 5p": 0.34}}, "structure": {"cell": {"a": 6.067}, "sites": [["Ni", "8c", 0.25, 0.25, 0.25], ["Ti", "4a", 0, 0, 0], ["In", "4b", 0.5, 0.5, 0.5]], "relaxed_in": "r²SCAN", "starting_structure": "a calculated one from the Materials Project"}, "ground_state": {"method": "r²SCAN", "program": "our DFT code", "energy_above_hull_meV_per_atom": 22, "magnetic_order": "none"}, "notes_on_the_results": {"notes": ["Within 1.5 eV of the Fermi level the density of states, per eV and atom and averaged over about 0.1 eV, is highest (2.45) at the lower end of that range. Within 1.5 eV of the Fermi level it is lowest (0.16) at −1.00 eV.", "The remaining notes are on the crystal's structure and ground state.", "Learned potentials relaxed some other structures of this formula and put them higher, and DFT didn't calculate them, so one may still be lower."]}, "run_times": {"this_property": ["Our DFT code, r²SCAN single point with density of states (4 atoms, 10×10×10 k-mesh, 19×19×19 k-mesh for the density of states): 10 s on 4 vCPUs (AMD EPYC)."]}}